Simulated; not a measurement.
{"formula": "ScHfFe2Al4", "space_group": "Pm", "property": "orbital make-up of the electronic states", "method": {"name": "r²SCAN, with Löwdin's projections of the states", "program": "our DFT code", "known_error": "In our tests on 61 crystals, our DFT code and VASP agreed within 0.05 eV on a centre and 1 point on a share nine times in ten, but another choice of orbitals often changes a share by 10 to 60% of itself, and typically moves a centre by 0.1 eV, or by 0.3 for an early metal's d and 0.7 for a metal's p."}, "notes": ["Our DFT code projects the states on free atoms' orbitals, made orthogonal by Löwdin's method, and our own script averages over energy, so counts and shares are approximate.", "A shell's centre is the mean energy of the middle 80% of its filled states, over all its element's atoms, and its marks are the means around their 10% and 90% points. Its count includes its share of the bonds, so a formally empty shell has one too.", "Energies are from the Fermi level, and states are counted down to −12 eV, or −17 for Sc 3d, Hf 5d and Al 3p. A shell may have gaps between its marks, so its centre is a mean and needn't be a level. Weight in a distant band can pull a mark far out, and the centre too.", "Densities of states are of both spins, and are converged to about 5%, except beside narrow peaks and in dips. Those at the Fermi level are averaged over about 0.1 eV, so beside a steep edge they take in its tail.", "The rest of the states lies in shells that aren't named, such as most elements' outer s, or in no orbital, as between the atoms. Most metals' empty p shells aren't projected on, so their neighbours' counts and shares take in part of that weight.", "The d shell of Sc is wide enough to take in part of the neighbours' states, so its weight in the filled states and at the Fermi level can be too high.", "These states are calculated without spin–orbit coupling, which would split Hf 5d.", "The remaining notes are on the crystal's structure and ground state.", "r²SCAN puts the magnetic metals Cr, Fe and Co too low in energy beside many of their compounds, so one that has been made can seem unstable, most of all where that element is among its competing phases.", "r²SCAN can give a metal moments that are too large, or that the real one lacks, and can choose the wrong order."], "caution": "The crystal's structure or ground state is in some doubt; see the notes after the results.", "structure": {"cell": {"a": 4.147, "b": 6.453, "c": 5.161, "beta": 111.1}, "sites": [["Sc", "1a", 0, 0, 0], ["Hf", "1b", 0.1317, 0.5, 0.296], ["Fe", "1a", 0.2415, 0, 0.5577], ["Fe", "1b", 0.8997, 0.5, 0.7369], ["Al", "2c", 0.4503, 0.3014, 0.871], ["Al", "2c", 0.6869, 0.1999, 0.4272]], "relaxed_in": "r²SCAN", "starting_structure": "a calculated one from the Open Quantum Materials Database"}, "values": {"filled_shells": {"Sc 3d": {"electrons_per_atom": 1.9, "centre_eV": -1.69, "lower_mark_eV": -4.9, "upper_mark_eV": -0.3}, "Hf 5d": {"electrons_per_atom": 3.1, "centre_eV": -2.09, "lower_mark_eV": -5.4, "upper_mark_eV": -0.4}, "Fe 3d": {"electrons_per_atom": 6.9, "centre_eV": -2.18, "lower_mark_eV": -3.7, "upper_mark_eV": -0.5}, "Al 3p": {"electrons_per_atom": 2.4, "centre_eV": -3.0, "lower_mark_eV": -6.6, "upper_mark_eV": -0.6}}, "states_at_the_fermi_level_per_eV_per_atom": 0.51, "mean_states_per_eV_per_atom_in_ranges_from_the_fermi_level": {"−1.5 to 0 eV": 0.84, "−0.3 to 0 eV": 0.65, "0 to 0.3 eV": 0.39, "0 to 1.5 eV": 0.54}, "shares_at_the_fermi_level_percent": {"Fe 3d": 41, "Al 3p": 21, "Sc 3d": 15, "Hf 5d": 14, "the rest": 9}, "states_at_the_fermi_level_per_eV_per_atom_of_its_element": {"Sc 3d": 0.59, "Hf 5d": 0.59, "Fe 3d": 0.84, "Al 3p": 0.21}}, "ground_state": {"method": "r²SCAN", "program": "our DFT code", "energy_above_hull_meV_per_atom": 101, "magnetic_order": "antiferromagnetic"}, "notes_on_the_results": {"notes": ["Within 1.5 eV of the Fermi level the density of states, per eV and atom and averaged over about 0.1 eV, is highest (0.95) at −0.50 eV. Within 1.5 eV of the Fermi level it is lowest (0.36) at +0.25 eV.", "The remaining notes are on the crystal's structure and ground state.", "The crystal's relaxation began in space group Amm2 with 8 atoms in the primitive cell, and didn't keep that symmetry.", "Against the structure on which the magnetic orders were first compared, the lowest one's relaxation strains the crystal by up to 3.8% and shifts atoms by up to 0.15 Å."]}, "run_times": {"this_property": ["Our DFT code, r²SCAN single point with density of states (16 atoms, 210 k-points, 1,170-point k-mesh for the density of states, spin-polarised): 2.5 min on 16 vCPUs (AMD EPYC)."]}}